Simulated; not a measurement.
{"formula": "MgZrRuRh", "space_group": "P4mm", "property": "optical response and colour of a metal", "method": {"name": "r²SCAN", "program": "dft", "known_error": "In our tests on 21 metals, its reflectance near 633 nm missed the measured one by 4 percentage points in the median, but by 19 to 28 in copper, TiN and AuAl₂, and in an earlier test by 38 in VN."}, "notes": ["The spectrum is that of independent particles, without local fields or spin–orbit coupling. The free electrons' damping isn't calculated, but taken as 0.1 eV. The transitions between bands are smeared by 0.1 eV, and their lifetimes, which would smooth peaks and dips, are left out.", "A reflectance is a flat surface's at normal incidence, and the colour is that of its mirror reflection in daylight. They and ε are means over polarisations. The film is free-standing and has that mean ε, and the sunlight is AM1.5G. The sphere is far smaller than the wavelength, and a value for a range is a mean over photon energy. The dip is the lowest clear local minimum from 390 to 750 nm, and its place is only rough.", "The lowest plasmon is taken as the first energy at which ε₁ rises through zero with an ε₂ under 2, or under 5 if that zero is sharp. The strongest peak of energy loss can lie far higher. Over 8 eV ε₁ often grazes zero, so the plasmon can be many eV wide, and another zero could have counted. Its energy hasn't been tested against measurement."], "values": {"unscreened_plasma_energy_of_free_electrons_eV": 4.99, "least_unscreened_plasma_energy_over_polarisations_eV": 4.87, "polarisation_of_plasmon_and_onset": "none, as they are those of the mean ε", "lowest_plasmon_eV": 12.78, "interband_onset_eV": null, "reflectance_percent": {"450 nm": 46, "550 nm": 48, "633 nm": 47, "650 nm": 48}, "permittivity_at_633_nm": {"ε1": 1.6, "ε2": 15}, "dip_in_reflectance": {"wavelength_nm": 480, "reflectance_percent": 45}, "interband_ε2": {"0.5 eV": 54, "0.75 eV": 37, "1 eV": 28, "1.25 eV": 23, "1.5 eV": 20, "2 eV": 15, "3 eV": 16, "5 eV": 12}, "colour_CIELAB": {"L*": 74, "a*": 0, "b*": 1, "C*": 1}, "sunlight_absorbed_by_an_opaque_piece_percent": 43, "daylight_through_a_10_nm_film_percent": 28, "width_of_hyperbolic_range_eV": 0.0, "absorption_of_a_small_sphere_in_water_um2_per_um3": {"400 to 700 nm": 14, "700 to 1350 nm": 6.5}, "mean_interband_ε2_from_800_to_2500_nm": 31}, "structure": {"cell": {"a": 3.217, "c": 6.254}, "sites": [["Mg", "1a", 0, 0, 0], ["Zr", "1a", 0, 0, 0.4933], ["Ru", "1b", 0.5, 0.5, 0.2518], ["Rh", "1b", 0.5, 0.5, 0.7532]], "relaxed_in": "r²SCAN", "starting_structure": "a calculated one from the Alexandria database"}, "ground_state": {"method": "r²SCAN", "program": "dft", "energy_above_hull_meV_per_atom": 51, "magnetic_order": "none"}, "notes_on_the_results": {"notes": ["The free electrons' plasma energy is 4.99 eV (4.9 across c and 5.2 along c). The mean ε₁ first rises through zero at 1.84 eV, but with an ε₂ of 16 that is too damped to count as a plasmon. The lowest zero that is sharp, or has little loss, is the plasmon at 12.78 eV.", "Up to 8 eV, the mean ε₂ of the transitions between bands has a local peak of 15 at 4.6 eV. It is already over 1 at 0.3 eV, the lowest energy that is looked at, so no onset is given. A clear window, in which it stays under 1 just above the plasmon, is looked for only where the plasmon lies under 5 eV.", "At 633 nm, by axis, ε is 4.1 + 14i across c and −3.4 + 19i along c. Depending on the polarisation, it reflects 43% across c and 56% along c, a contrast of 13 points.", "The absorption of a small sphere of it in water has no strong, clear peak between 0.5 and 5 eV, but rises to 43 μm² per μm³ by 5 eV. The sphere's plasmon needs ε₁ near −3.5 and a small ε₂.", "From 1.78 eV to 2.38 eV, ε₁ is negative for one polarisation and positive for another, and that is the widest of several such stretches. But to count as hyperbolic it has to be larger in size than ε₂ in both, and no such range is 0.05 eV wide. Within that stretch it comes nearest at 2.00 eV, where ε is 4.9 + 14i across c and −3.3 + 18i along c."]}, "run_times": {"this_property": ["r²SCAN single point with independent-particle optics (4 atoms, 968 k-points, 484-point k-mesh for the optics, 64 bands, k·p interpolation between the k-points): 33 s on 4 vCPUs (AMD EPYC)."]}}